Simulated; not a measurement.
{"formula": "La2MgIr3Al4", "space_group": "P-4m2", "property": "Bader charges", "method": {"name": "r²SCAN, with Bader's analysis of the density", "program": "our DFT code", "known_error": "In our tests on over 100 crystals, our DFT code's and VASP's mean charges of an element differed by 0.01 e in the median, and by about 0.3 e at most, in perchlorates, where our DFT code's match a calculation with all the electrons."}, "notes": ["Sites are numbered by element in the order of the structure's list, and are given only where an element's atoms differ by 0.05 e or more.", "A Bader charge is not an oxidation state: in a salt it's usually smaller, and in an alloy it also counts how the atoms share the space.", "Our own script averages the atoms' charges, and gives any maximum of the density on a bond between two like atoms of a non-metal or metalloid to those atoms.", "Electrons between the atoms, as in an electride, count as an atom's unless the density has a maximum there.", "The values leave out spin–orbit coupling."], "values": {"mean_charges_e": {"La": 1.53, "Mg": 1.49, "Ir": -3.29, "Al": 1.33}, "charges_of_unlike_sites_e": {"Ir1": -3.25, "Ir2": -3.31, "Al1": 1.83, "Al2": 1.84, "Al3": 0.82}, "mean_basin_volumes_Å3": {"La": 21.4, "Mg": 6.3, "Ir": 35.1, "Al": 10.6}}, "structure": {"cell": {"a": 4.192, "c": 11.202}, "sites": [["La", "2g", 0, 0.5, 0.2642], ["Mg", "1a", 0, 0, 0], ["Ir", "1b", 0.5, 0.5, 0], ["Ir", "2g", 0, 0.5, 0.6297], ["Al", "1c", 0.5, 0.5, 0.5], ["Al", "1d", 0, 0, 0.5], ["Al", "2g", 0, 0.5, 0.8603]], "relaxed_in": "r²SCAN", "starting_structure": "a calculated one from the Alexandria database"}, "ground_state": {"method": "r²SCAN", "program": "our DFT code", "energy_above_hull_meV_per_atom": 96, "magnetic_order": "none"}, "run_times": {"this_property": ["Our DFT code, r²SCAN single point with Bader charges (10 atoms, 432 k-points): 44 s on 4 vCPUs (Intel Xeon)."]}}